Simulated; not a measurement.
{"formula": "Cs2NaScF6", "space_group": "Fm-3m", "property": "point defect", "of": {"defect": "Gd on Na's site"}, "method": {"name": "HSE06 supercell at one k-point, with the atoms held where r²SCAN left them after a search in PBEsol, and corrected for its size, with the 4f electrons of Gd held in the core, as many as Gd³⁺ has", "program": "VASP 6.6.1, with our DFT code for the band gap and the permittivities, and pydefect 0.10.1 for the correction", "known_error": "This sort of defect wasn't checked systematically, but donors' levels deeper than 0.1 eV were 0.3 eV from measured ones on average, and anion vacancies' 0.5 eV; any level at which the 4f shell of Gd gains or loses an electron is missing, and so is any charge that needs one."}, "notes": ["The remaining notes are on the crystal's structure and ground state.", "The gap of a halide in r²SCAN is typically 25 to 35% too narrow, by our tests."], "caution": "Some of these results are doubtful; see the notes after them.", "structure": {"cell": {"a": 8.823}, "sites": [["Cs", "8c", 0.25, 0.25, 0.25], ["Na", "4a", 0, 0, 0], ["Sc", "4b", 0.5, 0.5, 0.5], ["F", "24e", 0.2697, 0, 0]], "relaxed_in": "r²SCAN", "starting_structure": "a calculated one from the Materials Project"}, "values": {"stable_charges": null, "transition_levels": null}, "ground_state": {"method": "r²SCAN", "program": "our DFT code", "energy_above_hull_meV_per_atom": 0, "magnetic_order": "none"}, "notes_on_the_results": {"notes": ["Charges from +2 to −2 were calculated, in a supercell of 60 atoms whose images lie 10.8 Å apart. There, at one mean-value k-point, away from Γ, VASP relaxed 22 defect structures with PBEsol, and then, with r²SCAN, the best at each charge that the defect held. A relaxation stops, often at its first step in the second functional, once it is predicted to gain under 4 meV more in the first or 8 meV in the second, and that gain is counted. One that runs out of steps may have up to 50 meV left. The size correction (after Kumagai and Oba) uses a static permittivity of 7.0.", "VASP then ran HSE06 on four of the defect's structures and on the perfect cell, with the atoms held. Those are the states that were stable in r²SCAN or might become so, and the hybrid hasn't tested any other charge. The valence-band top is the perfect cell's highest level, moved by r²SCAN's step from its k-point to the true top, and the gap of 9.4 eV is HSE06's by our DFT code.", "Its levels in HSE06 aren't settled, since not every run finished soundly.", "Counting from the valence-band top, the study from r²SCAN's energies, in the same gap, has (+2/+1) at 7.81 eV; (+1/0) at 8.24 eV; (0/−1) at 8.68 eV.", "These further numbers aren't settled. By HSE06's own states, at +2 and +1, (+2/+1) lies 1.29 eV below the conduction-band bottom."]}, "run_times": {"this_property": ["Our DFT code, r²SCAN single point (10 atoms, 4×4×4 k-mesh): 4 s on 4 vCPUs (AMD EPYC).", "Our DFT code, HSE06 single point with band energies (10 atoms, 3×3×3 k-mesh, bands at 3 k-points): 15 s on 16 vCPUs (AMD EPYC).", "Our DFT code, r²SCAN single point with band energies (10 atoms, 5×5×5 k-mesh, bands at 4 k-points): 4 s on 4 vCPUs (AMD EPYC).", "Our DFT code, r²SCAN DFPT Γ-point phonons, permittivity and Born charges with their ground state (10 atoms, 4×4×4 k-mesh, further k-points of its own for the field's response): 33 s on 4 vCPUs (AMD EPYC).", "pydefect, finite-size charge corrections, 22 runs: 2 to 3 s each on 4 vCPUs, summing to 47 s.", "Its runs, timed or not, include those on the perfect crystal, and the semilocal search for the defect's structures."]}}